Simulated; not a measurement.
{"property": "energy of a planar fault", "host": "InN", "host_structure": "wurtzite", "fault": "inversion domain boundary of the type IDB* on (1 0 -1 0)", "series": ["The inversion domain boundary of the type IDB* on (1 0 -1 0) in wurtzite crystals", "Planar faults in wurtzite InN"], "definition": "The energy is the excess over the perfect crystal, for each unit of the fault's area. The two elements change places across the boundary, and one side is shifted by c/2, so that as built no like atoms bond.", "method": "r²SCAN, with plane waves and PAW, in a periodic cell of 80 atoms with no vacuum, and two boundaries in its 62 Å. The learned potential PET-MAD relaxed 4 shaken starts, and 4 in cells doubled in the plane. r²SCAN relaxed the ideal structure, the potential's lowest and a shake of the best, with the atoms and the cell's third vector free. No atom was added or removed. The plane waves faded out smoothly about a cutoff of 510 eV, with Gaussian smearing of 0.01 eV, and energies are taken to zero width. It was relaxed on 8×5×1 k-points, and its energy is on 13×8×1. The DFT code's search for lower electronic states ran on each final structure, and included magnetic ones. HSE06, PBEsol and LDA repeated it as single points on r²SCAN's structures, at 480, 480 and 480 eV. The structures were scaled by 0.998 for PBEsol and 0.988 for LDA, which brings the pure host to that functional's own volume. HSE06 took the coarser mesh, and its energies add r²SCAN's change from that to the finer one. TASK gave band edges alone. There is no spin–orbit coupling, and no vibration or temperature. Neighbours are listed out to 2.64 Å, or to 1.22 times the nearest one's distance if that is more.", "known_errors": "Boundaries of this sort haven't been checked against measurements. Cells half as long again moved 14 faults' energies by 1.2 mJ/m² (0.5%) on average, and at most by 9 (2.5%). A search with about three times the starts changed none of 19 boundaries drawn at random.", "fault_energy_mJ_per_m2": {"r2SCAN": 209, "HSE06": 194, "PBEsol": 207, "LDA": 228}, "agreement": "The methods agree on the sign. They span 34, or 16% of their mean size.", "band_edges": {"about": "These are one-electron levels of the repeated cell, with no exciton. Each shift is from the perfect crystal's edge, aligned by the atoms' potentials midway between faults, and a narrowing over the gap means that the bands overlap. r²SCAN looked for the edges at the crystal's valleys and along lines of the plane's zone, and the other functionals took its best k-points, which are in the cell's first two reciprocal vectors. A share is a level's within 4 Å of a fault's middle, where 20% of the atoms lie. A level that the fault binds weakly or repels depends on the faults' spacing. A shift away from the gap comes from the repetition, and a lone fault has none. Against 12 measured falls of an exciton's energy at stacking faults, HSE06's narrowing had a median error of 23% (0.03 eV). It was within 15% for six of seven faults in 4H-SiC and 78% too large for the (4,1) fault, and 31 to 52% too small in GaN, ZnO and GaAs. Other boundaries' levels weren't checked. Cells half as long again moved five narrowings by 0.02 eV (14%) on average, and more than doubled 3C-SiC's, which is polar.", "HSE06": {"perfect_gap_eV": 0.676, "narrowing_eV": -0.007, "last_filled_level": {"shift_eV": 0.009, "share_near_a_fault": 0.3, "k_in_the_plane": [0.0, 0.0]}, "first_empty_level": {"shift_eV": 0.016, "share_near_a_fault": 0.19, "k_in_the_plane": [0.0, 0.0]}}, "r2SCAN": {"perfect_gap_eV": 0.08, "narrowing_eV": 0.0, "last_filled_level": {"shift_eV": 0.009, "share_near_a_fault": 0.31, "k_in_the_plane": [0.0, 0.0]}, "first_empty_level": {"shift_eV": 0.01, "share_near_a_fault": 0.18, "k_in_the_plane": [0.0, 0.0]}}, "TASK": {"perfect_gap_eV": 0.597, "narrowing_eV": -0.002, "last_filled_level": {"shift_eV": 0.016, "share_near_a_fault": 0.34, "k_in_the_plane": [0.0, 0.0]}, "first_empty_level": {"shift_eV": 0.018, "share_near_a_fault": 0.19, "k_in_the_plane": [0.0, 0.0]}}, "agreement_on_the_narrowing": "Every method is within 0.01 of zero."}, "at_the_fault_r2SCAN": {"energy_for_each_cell_of_the_plane_meV": 264.5, "area_of_that_cell_ang2": 20.3, "on_the_coarser_mesh_mJ_per_m2": 209, "expansion_along_the_normal_ang": 0.058, "nearest_inequivalent_atoms": [{"element": "In", "height_ang": -5.15, "neighbours_ang": "3 N at 2.161, 1 N at 2.171", "bader_charge_e": 1.55}, {"element": "N", "height_ang": -5.15, "neighbours_ang": "3 In at 2.160, 1 In at 2.171", "bader_charge_e": -1.55}, {"element": "In", "height_ang": -4.13, "neighbours_ang": "2 N at 2.159, 2 N at 2.167", "bader_charge_e": 1.55}, {"element": "N", "height_ang": -4.13, "neighbours_ang": "2 In at 2.160, 2 In at 2.167", "bader_charge_e": -1.55}, {"element": "N", "height_ang": -2.08, "neighbours_ang": "2 In at 2.145, 2 In at 2.166", "bader_charge_e": -1.55}, {"element": "In", "height_ang": -2.07, "neighbours_ang": "2 N at 2.141, 2 N at 2.167", "bader_charge_e": 1.56}, {"element": "In", "height_ang": -1.08, "neighbours_ang": "2 N at 2.145, 1 N at 2.161, 1 N at 2.207", "bader_charge_e": 1.55}, {"element": "N", "height_ang": -1.08, "neighbours_ang": "2 In at 2.141, 1 In at 2.161, 1 In at 2.207", "bader_charge_e": -1.56}]}, "starts_on_the_coarser_mesh_r2SCAN": [{"start": "the ideal structure", "atoms": 80, "energy_mJ_per_m2": 209, "sideways_move_from_the_ideal_ang": 0.01, "ended": "as the one given"}, {"start": "the potential's lowest", "atoms": 80, "energy_mJ_per_m2": 209, "sideways_move_from_the_ideal_ang": 0.01}, {"start": "a shake of the best", "atoms": 80, "energy_mJ_per_m2": 209, "sideways_move_from_the_ideal_ang": 0.01}], "perfect_crystal_r2SCAN": {"space_group": "P6_3mc (186)", "unstrained_cell_to_which_the_indices_refer": {"a_ang": 3.548, "b_ang": 3.548, "c_ang": 5.722, "alpha": 90.0, "beta": 90.0, "gamma": 120.0}, "bulk_modulus_at_fixed_shape_and_sites_GPa": 140, "unstrained_gap_eV": 0.08, "atoms": [{"element": "In", "neighbours_ang": "3 N at 2.161, 1 N at 2.171", "bader_charge_e": 1.55}, {"element": "N", "neighbours_ang": "3 In at 2.161, 1 In at 2.171", "bader_charge_e": -1.55}]}, "structure_r2SCAN": {"space_group": "Pbam (55)", "cell_ang": [[3.548, 0.0, 0.0], [0.0, 5.722, 0.0], [0.0, 0.0, 61.562]], "atoms_ang": ["In 0.000 0.013 0.966", "N 0.000 3.564 0.966", "In 1.774 2.874 1.990", "N 1.774 0.703 1.990", "In 1.774 0.013 4.039", "N 1.774 3.564 4.038", "In 0.000 2.874 5.062", "N 0.000 0.703 5.062", "In 0.000 0.013 7.111", "N 0.000 3.564 7.110", "In 1.774 2.873 8.133", "N 1.774 0.703 8.135", "In 1.774 0.014 10.185", "N 1.774 3.564 10.182", "In 0.000 2.870 11.199", "N 0.000 0.702 11.206", "In 0.000 0.014 13.263", "N 0.000 3.571 13.249", "In 1.774 2.896 14.249", "N 1.774 0.689 14.254", "N 1.774 2.876 16.410", "In 1.774 0.669 16.416", "N 0.000 -0.007 17.416", "In 0.000 3.550 17.402", "N 0.000 2.863 19.458", "In 0.000 0.695 19.466", "N 1.774 0.000 20.483", "In 1.774 3.551 20.480", "N 1.774 2.862 22.530", "In 1.774 0.691 22.532", "N 0.000 0.001 23.555", "In 0.000 3.552 23.554", "N 0.000 2.862 25.602", "In 0.000 0.691 25.603", "N 1.774 0.001 26.627", "In 1.774 3.552 26.626", "N 1.774 2.862 28.675", "In 1.774 0.691 28.675", "N 0.000 0.001 29.699", "In 0.000 3.552 29.699", "N 0.000 2.862 31.747", "In 0.000 0.691 31.747", "N 1.774 0.001 32.771", "In 1.774 3.552 32.771", "N 1.774 2.862 34.819", "In 1.774 0.691 34.820", "N 0.000 0.001 35.844", "In 0.000 3.552 35.843", "N 0.000 2.862 37.891", "In 0.000 0.691 37.892", "N 1.774 0.001 38.916", "In 1.774 3.552 38.914", "N 1.774 2.861 40.963", "In 1.774 0.690 40.966", "N 0.000 0.002 41.987", "In 0.000 3.556 41.980", "N 0.000 2.854 44.030", "In 0.000 0.689 44.044", "N 1.774 0.015 45.035", "In 1.774 3.530 45.030", "In 1.774 0.035 47.197", "N 1.774 3.550 47.191", "In 0.000 2.875 48.183", "N 0.000 0.710 48.197", "In 0.000 0.009 50.247", "N 0.000 3.563 50.240", "In 1.774 2.875 51.261", "N 1.774 0.703 51.264", "In 1.774 0.012 53.313", "N 1.774 3.564 53.311", "In 0.000 2.874 54.335", "N 0.000 0.703 54.336", "In 0.000 0.013 56.384", "N 0.000 3.564 56.383", "In 1.774 2.874 57.407", "N 1.774 0.703 57.408", "In 1.774 0.013 59.456", "N 1.774 3.564 59.456", "In 0.000 2.874 60.480", "N 0.000 0.703 60.480"]}, "run_times": ["r²SCAN relaxation of the perfect crystal, in the DFT code (4 atoms): 14 s on 8 vCPUs (AMD EPYC).", "a search of a boundary's structures on the learned potential PET-MAD (80 atoms): 66 s on 16 vCPUs (AMD EPYC).", "r²SCAN relaxation of a fault, with single points of it and of the perfect crystal, in the DFT code, in which at least one calculation stopped for want of memory (80 atoms): 1,197 s on 16 vCPUs (AMD EPYC).", "HSE06 single points on r²SCAN's structures, in the DFT code (80 atoms): 2,115 s on 32 vCPUs (AMD EPYC 9755).", "PBEsol search for the perfect crystal's volume, in the DFT code (4 atoms): 5 s on 8 vCPUs (AMD EPYC).", "PBEsol single points on r²SCAN's structures, in the DFT code (80 atoms): 115 s on 32 vCPUs (Intel Xeon).", "PBEsol single points on r²SCAN's structures, in the DFT code (80 atoms): 686 s on 16 vCPUs (Intel Xeon).", "LDA search for the perfect crystal's volume, in the DFT code (4 atoms): 6 s on 8 vCPUs (AMD EPYC).", "LDA single points on r²SCAN's structures, in the DFT code (80 atoms): 235 s on 32 vCPUs (Intel Xeon).", "LDA single points on r²SCAN's structures, in the DFT code (80 atoms): 247 s on 16 vCPUs (Intel Xeon).", "TASK single points on r²SCAN's structures, in the DFT code, 2 runs (80 atoms): 263 to 425 s each on 16 vCPUs (Intel Xeon, Intel Xeon 6975P-C)."]}